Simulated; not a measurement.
{"material": "amorphous Ti₀.₉Al₀.₁O₁.₉₅ on GaN", "family": "amorphous insulators on GaN and silicon carbide", "design": {"channel": "GaN", "host": "Ti", "guest": "Al", "share": 0.1, "nitrogen": 0}, "what": "one cell of amorphous Ti₀.₉Al₀.₁O₁.₉₅", "formula": "Al4Ti32O70", "method": "Quenched from the melt with the learned potential PET-MAD, which also gave the vibrations, and relaxed with its cell in r²SCAN (our DFT code). The gap with vibrations is from one snapshot, so its difference from the gap at rest is noisy. A gap is at Γ. It passes over one filled level for every 20 anions, and up to as many empty ones that are spread over fewer than ten atoms. The number of empty levels that are passed over is 1 in r²SCAN, 1 in HSE06, and in dielectric-dependent PBE0 1 at rest and 2 in the snapshot. So those four gaps may not all end on the same level. With 1 empty level passed over in each, and the same filled ones, the gaps would be 3.51, 4.71, 5.44 and 5.02 eV. Our DFT code is version 0.2.0, and VASP is version 6.6.1, in our patched build r10. PET-MAD gives forces in two ways, as the gradient of its energy and by a quicker direct prediction, which needn't agree with it. This cell was quenched with the gradient, and the glasses in the method's own check against measurements with the direct forces. The optical permittivity is from r²SCAN in VASP.", "check_against_measurements": {"summary": "Barriers for holes were compared with 18 photoemission values from three groups, mostly of simple oxides on GaN. A change of insulator within one group's values was 0.63 eV off, against 1.03 eV for predicting no change, but among the metal oxides alone it was hardly better than predicting no change. Barriers for electrons failed the same check (1.6 eV off, no better than no change), and oxynitrides, the interface's own dipole and the other properties are unchecked.", "properties": {"barrier for holes": {"bar": "missed, with an error in a change of 0.63 eV, where 0.5 was allowed and predicting no change gives 1.03", "least_change_taken_as_resolved": "0.65 eV"}}, "failed": {"barrier for electrons": "an error in a change of 1.63 eV, against a bar of 0.50 and 1.60 for predicting no change"}}, "known_limit": "Against 12 measured cases on GaN and SiC, ten of this method's conduction edges were within about 0.8 eV, as often high as low. MgO's was about 3 eV too low, and that of an oxide of Al and Ti 1.5 eV too high. So a change in the barrier for electrons between insulators was no better than predicting none.", "caveats": ["By our own rule, a cell is partly crystallised if its cations' strongest Bragg peak is over half a perfect crystal's. Glassy ones have 0.15 to 0.4 of it, and some lie between.", "The hybrid's gaps of these glasses can miss those of real films by about 2 eV either way. Silica's is 9.9 eV against a measured 8.9 (Afanas'ev and Stesmans, 2000), and MgO's barriers on GaN are 2.3 eV for holes and 0.1 for electrons, against a measured 1.2 and 2.8 (Supardan and colleagues, 2019)."], "quench_ps": 13.8, "partly_crystallised": false, "density_g_cm3": 2.967, "optical_permittivity_zz": 4.07, "gap_ev": {"r2scan": 3.511, "hse06": 4.714, "dielectric_dependent_pbe0": 5.442, "dielectric_dependent_pbe0_with_vibrations": 5.212}, "cations": {"Al": {"anions_around": 4.5, "median_bond_angstrom": 1.791}, "Ti": {"anions_around": 5.0, "median_bond_angstrom": 1.889}}, "largest_force_left_ev_angstrom": 0.048, "structure_from_learned_potential": {"lattice_angstrom": [[11.599, 0.0, 0.0], [0.0, 11.599, 0.0], [0.0, 0.0, 11.599]], "sites_fractional": [["O", 0.8195, 0.4213, 0.2497], ["Ti", 0.5362, 0.1127, 0.5345], ["O", 0.399, 0.5761, 0.0918], ["O", 0.0235, 0.7469, 0.9069], ["Ti", 0.5376, 0.2578, 0.1547], ["Ti", 0.3148, 0.2521, 0.3621], ["Ti", 0.5184, 0.7362, 0.7746], ["Ti", 0.9573, 0.2287, 0.9836], ["Ti", 0.8993, 0.1009, 0.2839], ["Ti", 0.8106, 0.4904, 0.0987], ["O", 0.1035, 0.5244, 0.9487], ["O", 0.7424, 0.9008, 0.547], ["O", 0.0467, 0.7689, 0.6397], ["O", 0.5317, 0.4256, 0.8549], ["O", 0.6818, 0.0165, 0.7793], ["O", 0.8294, 0.8497, 0.9991], ["O", 0.942, 0.5312, 0.7409], ["Ti", 0.0051, 0.8362, 0.7738], ["O", 0.8425, 0.6302, 0.1666], ["O", 0.4333, 0.9094, 0.0653], ["O", 0.9577, 0.3198, 0.8362], ["O", 0.0957, 0.9533, 0.8115], ["O", 0.4431, 0.771, 0.2303], ["Ti", 0.9013, 0.3893, 0.3771], ["O", 0.5225, 0.4478, 0.4617], ["O", 0.5288, 0.153, 0.8714], ["O", 0.0355, 0.9865, 0.277], ["O", 0.9965, 0.51, 0.4643], ["O", 0.1816, 0.0015, 0.0655], ["O", 0.0606, 0.3887, 0.3081], ["O", 0.8112, 0.0127, 0.3695], ["O", 0.4212, 0.2135, 0.4676], ["Ti", 0.8342, 0.4869, 0.6216], ["Ti", 0.4565, 0.0328, 0.8029], ["Ti", 0.7764, 0.0262, 0.6516], ["O", 0.2478, 0.5289, 0.2896], ["O", 0.8464, 0.8409, 0.21], ["O", 0.0071, 0.7519, 0.3971], ["O", 0.4808, 0.6526, 0.9082], ["Ti", 0.1781, 0.0353, 0.2127], ["O", 0.3116, 0.0639, 0.8477], ["Ti", 0.4284, 0.7426, 0.0534], ["O", 0.3911, 0.339, 0.2678], ["O", 0.6687, 0.7733, 0.3887], ["O", 0.673, 0.7587, 0.8337], ["O", 0.9143, 0.3845, 0.0321], ["O", 0.5245, 0.2963, 0.6463], ["Ti", 0.1735, 0.0463, 0.9116], ["Al", 0.6819, 0.9323, 0.3913], ["O", 0.2767, 0.7432, 0.0019], ["Ti", 0.9068, 0.7189, 0.0546], ["Ti", 0.7367, 0.8868, 0.8679], ["Ti", 0.967, 0.4774, 0.8846], ["O", 0.1788, 0.6081, 0.519], ["O", 0.3022, 0.9712, 0.2719], ["Ti", 0.2838, 0.6163, 0.6492], ["Ti", 0.6793, 0.1496, 0.918], ["O", 0.4547, 0.3721, 0.0715], ["Ti", 0.4542, 0.9582, 0.206], ["O", 0.3947, 0.7155, 0.6654], ["O", 0.2046, 0.3763, 0.114], ["Ti", 0.428, 0.373, 0.5539], ["Ti", 0.163, 0.6671, 0.9255], ["O", 0.2065, 0.6452, 0.781], ["O", 0.6169, 0.3106, 0.2785], ["O", 0.4788, 0.8765, 0.8228], ["Ti", 0.6437, 0.4449, 0.3564], ["Ti", 0.7168, 0.7448, 0.5409], ["O", 0.8496, 0.1352, 0.9367], ["O", 0.6084, 0.7055, 0.6334], ["Al", 0.6174, 0.3585, 0.7506], ["O", 0.6652, 0.9883, 0.9894], ["O", 0.9007, 0.2324, 0.3694], ["Ti", 0.5225, 0.5, 0.9848], ["Ti", 0.0116, 0.6672, 0.5243], ["O", 0.8964, 0.1137, 0.6808], ["Al", 0.105, 0.2974, 0.1955], ["Ti", 0.9877, 0.8283, 0.2621], ["Ti", 0.743, 0.9422, 0.119], ["O", 0.2567, 0.3629, 0.4601], ["O", 0.8873, 0.3426, 0.6089], ["O", 0.0428, 0.7536, 0.1382], ["O", 0.3535, 0.4764, 0.6452], ["Ti", 0.1602, 0.4839, 0.4054], ["O", 0.6056, 0.5708, 0.2772], ["O", 0.6251, 0.9175, 0.2318], ["Ti", 0.5922, 0.7259, 0.2409], ["O", 0.8586, 0.8883, 0.7557], ["O", 0.4725, 0.1166, 0.19], ["O", 0.6014, 0.7308, 0.0886], ["O", 0.8494, 0.6549, 0.5608], ["Al", 0.87, 0.2539, 0.7295], ["O", 0.4579, 0.0456, 0.6481], ["O", 0.1956, 0.1887, 0.2706], ["O", 0.6658, 0.4854, 0.0445], ["O", 0.6504, 0.2276, 0.0504], ["O", 0.5517, 0.0058, 0.4238], ["O", 0.7691, 0.4557, 0.4576], ["O", 0.7255, 0.2593, 0.7959], ["Ti", 0.3273, 0.4522, 0.164], ["O", 0.0046, 0.1969, 0.1456], ["O", 0.6859, 0.1284, 0.5712], ["O", 0.0987, 0.1769, 0.9301], ["O", 0.8066, 0.0748, 0.1575], ["O", 0.8713, 0.5858, 0.9652], ["O", 0.7043, 0.4697, 0.6948]]}, "structure_after_r2scan": {"lattice_angstrom": [[11.348, 0.405, -0.105], [0.405, 11.581, -0.583], [-0.105, -0.583, 11.794]], "sites_fractional": [["O", 0.8192, 0.4468, 0.2712], ["Ti", 0.5334, 0.1258, 0.5335], ["O", 0.3776, 0.5654, 0.0674], ["O", 0.9984, 0.7388, 0.9264], ["Ti", 0.5487, 0.2582, 0.1705], ["Ti", 0.3642, 0.1871, 0.3059], ["Ti", 0.5154, 0.7415, 0.7527], ["Ti", 0.9669, 0.2215, 0.9879], ["Ti", 0.9086, 0.0929, 0.2904], ["Ti", 0.8268, 0.4823, 0.1195], ["O", 0.1246, 0.5129, 0.9187], ["O", 0.7495, 0.9037, 0.5414], ["O", 0.0229, 0.7784, 0.6324], ["O", 0.5302, 0.4451, 0.8716], ["O", 0.6757, 0.0253, 0.778], ["O", 0.7873, 0.825, 0.9956], ["O", 0.929, 0.5484, 0.752], ["Ti", 0.9988, 0.8122, 0.7843], ["O", 0.789, 0.6477, 0.1645], ["O", 0.4406, 0.8844, 0.0718], ["O", 0.9419, 0.3257, 0.8604], ["O", 0.0853, 0.9295, 0.8278], ["O", 0.4783, 0.7915, 0.2615], ["Ti", 0.9153, 0.3953, 0.3823], ["O", 0.5175, 0.4492, 0.464], ["O", 0.5157, 0.1708, 0.8697], ["O", 0.0533, 0.98, 0.2686], ["O", 0.0012, 0.5047, 0.4808], ["O", 0.2032, 0.9994, 0.053], ["O", 0.0609, 0.4011, 0.3023], ["O", 0.8254, 0.0113, 0.3728], ["O", 0.4212, 0.219, 0.4534], ["Ti", 0.8179, 0.4873, 0.6351], ["Ti", 0.4683, 0.0448, 0.7864], ["Ti", 0.7742, 0.0289, 0.6562], ["O", 0.259, 0.5271, 0.2909], ["O", 0.8666, 0.8531, 0.1889], ["O", 0.985, 0.748, 0.3887], ["O", 0.4405, 0.6908, 0.8787], ["Ti", 0.168, 0.0578, 0.193], ["O", 0.318, 0.0345, 0.8299], ["Ti", 0.41, 0.7263, 0.0258], ["O", 0.3949, 0.3234, 0.2561], ["O", 0.6927, 0.7751, 0.3693], ["O", 0.6707, 0.7267, 0.8142], ["O", 0.9593, 0.3634, 0.0888], ["O", 0.5081, 0.3047, 0.6443], ["Ti", 0.1832, 0.0291, 0.9032], ["Al", 0.6964, 0.9338, 0.3813], ["O", 0.2476, 0.7493, 0.0213], ["Ti", 0.8889, 0.7172, 0.0654], ["Ti", 0.7061, 0.8722, 0.8568], ["Ti", 0.9758, 0.4814, 0.8745], ["O", 0.1726, 0.6256, 0.516], ["O", 0.3158, 0.0159, 0.2682], ["Ti", 0.2666, 0.6441, 0.652], ["Ti", 0.6753, 0.1555, 0.9134], ["O", 0.4773, 0.3769, 0.0885], ["Ti", 0.4644, 0.9374, 0.2147], ["O", 0.3701, 0.7482, 0.6639], ["O", 0.2083, 0.3714, 0.1052], ["Ti", 0.4129, 0.3864, 0.5467], ["Ti", 0.15, 0.6669, 0.93], ["O", 0.1708, 0.6864, 0.7813], ["O", 0.6397, 0.3042, 0.2918], ["O", 0.526, 0.8909, 0.8102], ["Ti", 0.6449, 0.4436, 0.3722], ["Ti", 0.7121, 0.7515, 0.5254], ["O", 0.8486, 0.1417, 0.9378], ["O", 0.5907, 0.7233, 0.6022], ["Al", 0.6011, 0.3691, 0.7533], ["O", 0.6621, 0.0003, 0.9822], ["O", 0.9196, 0.2364, 0.3654], ["Ti", 0.536, 0.4954, 0.0152], ["Ti", 0.9977, 0.6719, 0.516], ["O", 0.8972, 0.1092, 0.6957], ["Al", 0.0967, 0.3094, 0.178], ["Ti", 0.0015, 0.822, 0.2615], ["Ti", 0.743, 0.9563, 0.1082], ["O", 0.2582, 0.3843, 0.4727], ["O", 0.8809, 0.3437, 0.6379], ["O", 0.038, 0.7141, 0.1471], ["O", 0.3561, 0.5097, 0.6496], ["Ti", 0.17, 0.4861, 0.4053], ["O", 0.5956, 0.5658, 0.2885], ["O", 0.6435, 0.9244, 0.2197], ["Ti", 0.6169, 0.6975, 0.2308], ["O", 0.846, 0.8733, 0.7741], ["O", 0.487, 0.1196, 0.2069], ["O", 0.5682, 0.6598, 0.0764], ["O", 0.8368, 0.6524, 0.5613], ["Al", 0.86, 0.2545, 0.7452], ["O", 0.4562, 0.0571, 0.636], ["O", 0.2061, 0.2079, 0.2559], ["O", 0.6952, 0.4455, 0.0553], ["O", 0.6509, 0.2175, 0.0575], ["O", 0.5605, 0.0123, 0.417], ["O", 0.7707, 0.4461, 0.4735], ["O", 0.7124, 0.2673, 0.8019], ["Ti", 0.3261, 0.4482, 0.1612], ["O", 0.0376, 0.1671, 0.1376], ["O", 0.6869, 0.1347, 0.581], ["O", 0.1047, 0.1671, 0.9176], ["O", 0.8192, 0.0818, 0.1623], ["O", 0.8912, 0.5611, 0.9947], ["O", 0.682, 0.4768, 0.6989]]}, "run_times": ["r²SCAN and HSE06 on the channel's crystal in our DFT code (4 atoms): 11 s on 16 vCPUs (Intel Xeon).", "melt and quench of the insulator on the channel with PET-MAD, 10 runs (289 atoms): 728 to 3,036 s each on 16 vCPUs (AMD EPYC, Intel Xeon).", "r²SCAN relaxation of the stack in our DFT code, 10 runs (379 atoms): 353 to 737 s each on 16 vCPUs (AMD EPYC, Intel Xeon).", "melt, quench and vibrations of the glass with PET-MAD, on its energy's gradient, 6 runs (106 atoms): 1,972 to 2,192 s each on 4 vCPUs (Intel Xeon).", "r²SCAN relaxation of the glass in our DFT code, 6 runs (106 atoms): 150 to 600 s each on 16 vCPUs (AMD EPYC).", "levels of the glass in our DFT code, once with HSE06 and twice with dielectric-dependent PBE0, 6 runs (106 atoms): 259 to 404 s each on 16 vCPUs (AMD EPYC)."]}